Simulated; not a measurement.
{"formula": "KGdMnSe3", "space_group": "Cmcm", "property": "magnetic ordering temperature, exchange couplings and magnons", "method": {"name": "r²SCAN linear response, with a classical Monte Carlo", "program": "The DFT code and UppASD 6.0.2"}, "notes": ["These values belong to the calculated collinear order, which may well not be the real one, and another order would have others.", "The spins are turned slightly, with all the electrons free to relax, and the energy is mapped on E = −Σ J e·e over pairs of unit vectors, so a positive J favours parallel spins.", "The model leaves out anisotropy, which can hold a collinear order against a small gain.", "The Curie–Weiss temperature is much rougher than an ordering temperature, and can have the wrong sign where couplings compete.", "A coupling's neighbours are the number of such pairs that an atom of its first site has, on average.", "The remaining notes are on the crystal's structure and ground state.", "Without a U, the gap in r²SCAN+rVV10 of a compound with moments on an open d shell can be several times too narrow.", "r²SCAN+rVV10 can choose the wrong magnetic order, or give one to a crystal that really has none."], "caution": "Some of these results are doubtful; see the notes after them.", "structure": {"cell": {"a": 4.177, "b": 14.373, "c": 11.067}, "sites": [["K", "4c", 0, 0.255, 0.25], ["Gd", "4a", 0, 0, 0], ["Mn", "4c", 0, 0.5366, 0.25], ["Se", "4c", 0, 0.9343, 0.25], ["Se", "8f", 0, 0.3694, 0.5627]], "relaxed_in": "r²SCAN+rVV10", "starting_structure": "a calculated one from the Open Quantum Materials Database"}, "values": {"neel_temperature_K": null, "mean_field_temperature_K": null, "curie_weiss_temperature_K": -152, "model_keeps_the_order": false, "magnon_bandwidth_meV": null, "mean_spins_with_what_they_induce_μB": {"Gd": 7.0, "Mn": 4.86}, "chief_couplings": [{"pair": "Gd–Mn", "distance_Å": 3.51, "neighbours": 4, "spins": "half opposed", "J_meV": -4.0}, {"pair": "Gd–Gd", "distance_Å": 4.18, "neighbours": 2, "spins": "opposed", "J_meV": -0.6}, {"pair": "Gd–Gd", "distance_Å": 5.53, "neighbours": 2, "spins": "opposed", "J_meV": -0.46}, {"pair": "Mn–Mn", "distance_Å": 4.18, "neighbours": 2, "spins": "opposed", "J_meV": -19.2}, {"pair": "Mn–Mn", "distance_Å": 5.63, "neighbours": 2, "spins": "parallel", "J_meV": -5.0}, {"pair": "Mn–Mn", "distance_Å": 7.01, "neighbours": 4, "spins": "opposed", "J_meV": -5.9}, {"pair": "Mn–Mn", "distance_Å": 8.52, "neighbours": 4, "spins": "half opposed", "J_meV": -0.3}]}, "ground_state": {"method": "r²SCAN+rVV10", "program": "dft", "energy_above_hull_meV_per_atom": 23, "magnetic_order": "antiferromagnetic", "kind_of_order_is_decided_in_this_method": null}, "notes_on_the_results": {"notes": ["In this calculation it is an insulator.", "All of one atom's couplings add up to: Gd +3.30, Mn +53.5 meV. In such a sum each counts as positive where it favours this order. The model fades them out between 7 and 14 Å, and each sum is of the faded ones, though the chief couplings are given whole. Pairs that the crystal's symmetry relates have different couplings in this order, which no Heisenberg model on a rigid lattice would give. The couplings are therefore averaged for all but the magnons, and then add up to: Gd +1.94, Mn +52.2 meV. In the model, parallel spins lie 40 meV per spin above this order, with the structure held.", "Cooled in UppASD, the model ends in a spiral or canted state, 0.03 meV per spin below this order. That gain is 0.2% of the cooled state's energy. In that state the Gd–Mn pairs at 3.51 Å that are parallel in this order have a mean cosine of −0.10, and the Gd–Mn pairs at 3.51 Å that are opposed in this order have a mean cosine of −0.10.", "In a classical Monte Carlo (UppASD) the cooled state orders at 80 K, against 202 K in mean field. Since that state isn't the collinear order that was calculated, neither of its temperatures is given as a value. Couplings from small turns may not hold so far from the calculated order, so they suggest only that turning some spins would lower it. In one direction its order has next to no stiffness, since its layers or chains are hardly coupled or since couplings cancel, and a lone layer or chain of such spins never quite orders. So the Monte Carlo's figure is only an estimate: the temperature at which the order spreads across the finite sample that was simulated, or across one of its layers. Whether and where the real crystal orders would depend on its anisotropy and on quantum fluctuations, which are left out.", "The response is on a k-mesh of 36 points, with a smearing of 0.05 eV.", "With the same couplings, quantum spins that all had one S would have mean-field and Curie–Weiss temperatures (S + 1)/S times as large as these classical ones. But the model's moments differ in size, and if the real spins do too, no such factor holds.", "For Cr, Mn, Fe and Ni, r²SCAN's couplings are usually too strong (judging by Alaei et al., arXiv:2504.15764). Classical spins order too low, which partly hides that in the temperature.", "The remaining notes are on the crystal's structure and ground state.", "Whether the kind of order is decided isn't given, since it didn't pass our checks.", "In its magnetic order, a distortion shifts atoms by up to 0.01 Å, which is averaged out in the structure that is given."]}, "run_times": {"this_property": ["r²SCAN single point (24 atoms, 24 k-points, spin-polarised, light settings): 15 s on 16 vCPUs (Intel Xeon).", "r²SCAN single point with exchange couplings (24 atoms, 36 k-points, spin-polarised): 13 min on 16 vCPUs (Intel Xeon).", "UppASD, classical Heisenberg Monte Carlo temperature scan with the model's ground state and spin waves (8 spins and 536 couplings per cell, supercells of some thousands of spins): 9.0 min on 2 vCPUs (Intel Xeon).", "Together these used 4.0 vCPU-hours."]}}